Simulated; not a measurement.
{"formula": "W3CrB2", "space_group": "Fmm2", "property": "magnetic moments under pressure", "method": {"name": "r²SCAN, from cells of slightly less and more volume with the shape and atoms relaxed, at 0 K", "program": "dft", "known_error": "In our tests of r²SCAN on three strongly magnetic metals, the net moment's fall with pressure was within 12% of the measured one in two of them, but three times too small in YFe₂, and in 29 crystals whose d ln m/d ln V was 1 or more, another meta-GGA found no magnetic order in half, and typically differed by a factor of two in the rest."}, "notes": ["The values leave out spin–orbit coupling.", "The remaining notes are on the crystal's structure and ground state.", "r²SCAN puts the magnetic metals Cr, Fe and Co too low in energy beside many of their compounds, so one that has been made can seem unstable, most of all where that element is among its competing phases.", "A non-collinear magnetic order, of which none was calculated, may be lower.", "r²SCAN can give a metal moments that are too large, or that the real one lacks, and can choose the wrong order."], "caution": "Some of these results are doubtful; see the notes after them.", "structure": {"cell": {"a": 4.648, "b": 7.821, "c": 7.729}, "sites": [["W", "4a", 0, 0, 0], ["W", "8c", 0, 0.168, 0.3314], ["Cr", "4a", 0, 0, 0.6571], ["B", "8b", 0.25, 0.25, 0.0826]], "relaxed_in": "r²SCAN", "starting_structure": "a calculated one from the Open Quantum Materials Database"}, "values": {"log_moment_slope_with_log_volume": 4.91, "hydrostatic_bulk_modulus_GPa": 297}, "ground_state": {"method": "r²SCAN", "program": "dft", "energy_above_hull_meV_per_atom": 78, "magnetic_order": "ferromagnetic", "kind_of_order_is_decided_in_this_method": false}, "notes_on_the_results": {"notes": ["With 2% less and more volume (steps of 0.02 in ln V), and the shape and atoms relaxed, in the same magnetic order, the pressure changes by +6.19 and −5.69 GPa, which is a bulk modulus of 297 GPa. Each 1% of volume changes a by 0.33%, b by 0.34% and c by 0.34%.", "The integral of the spin density's size, which is 0.38 μB per atom, changes by −10.24% when squeezed and by +9.38% when stretched, so d ln m/d ln V is 4.91. The net moment changes by −0.151 and +0.136 μB per formula unit.", "Its elastic constants didn't settle whether the structure is mechanically stable, and these results are for it with its symmetry kept.", "The remaining notes are on the crystal's structure and ground state.", "The magnetic order is undecided, since the lowest states are too close to rank with confidence."]}, "run_times": {"this_property": ["r²SCAN relaxation in a fixed cell, 6 runs (6 atoms, 1,215 k-points, spin-polarised): from 14 s (2 steps) to 37 s (4 steps) on 16 vCPUs, summing to 2.1 min."]}}